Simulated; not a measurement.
{"formula": "Ca6Au5Zn", "space_group": "Immm", "property": "optical response and colour of a metal", "method": {"name": "r²SCAN", "program": "dft", "known_error": "In our tests on 21 metals, its reflectance near 633 nm missed the measured one by 4 percentage points in the median, but by 19 to 28 in copper, TiN and AuAl₂, and in an earlier test by 38 in VN."}, "notes": ["The spectrum is that of independent particles, without local fields or spin–orbit coupling. The free electrons' damping isn't calculated, but taken as 0.1 eV. The transitions between bands are smeared by 0.1 eV, and their lifetimes, which would smooth peaks and dips, are left out.", "A reflectance is a flat surface's at normal incidence, and the colour is that of its mirror reflection in daylight. They and ε are means over polarisations. The film is free-standing and has that mean ε, and the sunlight is AM1.5G. The sphere is far smaller than the wavelength, and a value for a range is a mean over photon energy. The dip is the lowest clear local minimum from 390 to 750 nm, and its place is only rough.", "r²SCAN puts the filled d bands of Au too high, so any transitions from them begin too low, in a true metal by some tenths of an eV.", "The lowest plasmon is taken as the first energy at which ε₁ rises through zero with an ε₂ under 2, or under 5 if that zero is sharp. The strongest peak of energy loss can lie far higher. Over 8 eV ε₁ often grazes zero, so the plasmon can be many eV wide, and another zero could have counted. Its energy hasn't been tested against measurement."], "structure": {"cell": {"a": 5.113, "b": 7.204, "c": 15.329}, "sites": [["Ca", "4g", 0, 0.2462, 0], ["Ca", "8l", 0, 0.2517, 0.3317], ["Au", "2b", 0, 0.5, 0.5], ["Au", "4i", 0, 0, 0.1674], ["Au", "4j", 0.5, 0, 0.3392], ["Zn", "2c", 0.5, 0.5, 0]], "relaxed_in": "r²SCAN", "starting_structure": "a calculated one from the Alexandria database"}, "values": {"unscreened_plasma_energy_of_free_electrons_eV": 5.73, "least_unscreened_plasma_energy_over_polarisations_eV": 5.25, "polarisation_of_plasmon_and_onset": "along b", "lowest_plasmon_eV": 10.8, "interband_onset_eV": null, "reflectance_percent": {"450 nm": 40, "550 nm": 46, "633 nm": 71, "650 nm": 74}, "permittivity_at_633_nm": {"ε1": -6.2, "ε2": 3.6}, "dip_in_reflectance": {"wavelength_nm": 500, "reflectance_percent": 33}, "interband_ε2": {"0.5 eV": 29, "0.75 eV": 8.8, "1 eV": 5.0, "1.25 eV": 3.8, "1.5 eV": 3.3, "2 eV": 3.2, "3 eV": 6.1, "5 eV": 5.4}, "plasmonic_quality_−ε1/ε2_at_633_nm": 1.7, "colour_CIELAB": {"L*": 76, "a*": 18, "b*": 12, "C*": 22}, "sunlight_absorbed_by_an_opaque_piece_percent": 28, "daylight_through_a_10_nm_film_percent": 63, "width_of_hyperbolic_range_eV": 0.0, "absorption_of_a_small_sphere_in_water_um2_per_um3": {"400 to 700 nm": 42, "700 to 1350 nm": 3.8}, "mean_interband_ε2_from_800_to_2500_nm": 7.4}, "ground_state": {"method": "r²SCAN", "program": "dft", "energy_above_hull_meV_per_atom": 50, "magnetic_order": "none"}, "notes_on_the_results": {"notes": ["The free electrons' plasma energy is 5.73 eV (5.8 along a, 6.1 along b and 5.2 along c). The plasmon is given for light polarised along b, where the crystal conducts best. That polarisation's ε₁ first rises through zero at 2.44 eV, but with an ε₂ of 4.6 that is too damped to count as a plasmon. With such a loss a zero counts only if its width is under a fifth of its energy, and this one's width is 0.67 eV. The lowest zero that is sharp, or has little loss, is the plasmon at 10.80 eV.", "Up to 8 eV, the mean ε₂ of the transitions between bands has local peaks of 6.8 at 2.8 eV and 5.4 at 5.0 eV. For light polarised along b, the ε₂ of the transitions between bands is already over 1 at 0.3 eV, the lowest energy that is looked at, so no onset is given. A clear window, in which it stays under 1 just above the plasmon, is looked for only where the plasmon lies under 5 eV.", "At 633 nm, depending on the polarisation, it reflects 72% along a, 68% along b and 72% along c, a contrast of 4 points.", "Between 0.5 and 5 eV, a small sphere of it in water absorbs with its most prominent peak at 2.16 eV, where its cross-section for each volume is 62 μm² per μm³ and ε is −3.6 + 3.6i for the polarisation that absorbs most. The sphere's plasmon needs ε₁ near −3.5 and a small ε₂.", "From 2.44 eV to 2.66 eV, ε₁ is negative for one polarisation and positive for another, and that is the widest of several such stretches. But to count as hyperbolic it has to be larger in size than ε₂ in both, and no such range is 0.05 eV wide. Within that stretch it comes nearest at 2.52 eV, where ε is −0.94 + 5.5i along a, 1.2 + 5.7i along b and −0.64 + 5.9i along c.", "The remaining notes are on the crystal's structure and ground state.", "The crystal's relaxation began in space group C2/m with 12 atoms in the primitive cell, and ended within 0.03 Å of the higher symmetry of space group Immm."]}, "run_times": {"this_property": ["r²SCAN single point with independent-particle optics (12 atoms, 192 k-points, 96-point k-mesh for the optics, 195 bands, k·p interpolation between the k-points): 2.3 min on 4 vCPUs (AMD EPYC)."]}}